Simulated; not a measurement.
{"reaction": "ZnHMe → Zn + CH4", "what": "Reductive elimination of H–Me from hydrido(methyl)zinc, in the gas", "ligands": {"Me": "methyl"}, "about": "Each species is calculated as one uncharged molecule in vacuum, in its lowest form found, whatever its form in a real solid, liquid or vapour. Molecules are chosen to fill series, and some have never been made.", "series": ["Reductive elimination of H–Me from MHMe, in the gas", "Reductive elimination of H–X from ZnHX, in the gas"], "method": {"program": "The DFT code, in Gaussian basis sets, with all electrons and scalar relativity (X2C).", "structures": "Shapes, conformers and spins were searched with the learned potential OrbMol-v2. The lowest few of each spin were then relaxed in PBE0-D3(BJ), which also gave the harmonic vibrations. That used x2c-TZVPPall on C and H, and the energies' basis on other atoms.", "energies": "Single points on those structures, each with a search for lower electronic states, in x2c-TZVPPall (quadruple zeta from K on) with added diffuse functions, and with no counterpoise correction. Open shells are unrestricted, and so is a singlet where that lowers it. Each species has the spin that is lowest in ωB97M-V, which is the main method. ωB97M(2) is a double hybrid.", "CCSD(T)": "On restricted Hartree–Fock orbitals, in x2c-TZVPPall, plus MP2's change on going to x2c-QZVPPall with added diffuse functions. Hf to Hg instead have cc-pwCVTZ-PP and cc-pwCVQZ-PP, with core potentials. The valence is correlated, with any shells just under it, and the rest is frozen. It isn't extrapolated to a complete basis.", "thermal_terms": "An ideal gas at 1 bar, of rigid rotors with PBE0-D3(BJ)'s unscaled harmonic vibrations. The entropy of modes under about 100 cm⁻¹ is damped by Grimme's formula. Only one conformer counts, so entropies and free energies of floppy molecules are rough. All the methods share these terms, and the spin–orbit shift.", "charges_and_bond_orders": "Intrinsic charges and spin populations come from the DFT code's own form of intrinsic atomic orbitals, and bond orders are Wiberg–Mayer indices in similar orbitals.", "spin_orbit_coupling": "Only degenerate radicals' first-order lowering is counted, from their PBE0 orbitals, or for a free atom from the DFT code's built-in PBE atom."}, "check_against_measurements": "This reaction counts as unchecked, as the check had too few cases like it. On 16 measured enthalpies of reductive elimination (of H2, CH4, SiH4 or a halogen, mostly from groups 13 and 14), ωB97M-V is off by a mean of 11 kJ/mol (3.7%), and passes the marks that were set beforehand.", "check_of_the_search": "Of 139 random reactions that were searched again, with 2.5 times the effort and other random starts, 0 of 263 species and 2 of 32 saddles came out over 4 kJ/mol lower. The largest fall in a barrier was 41 kJ/mol (13%). The reaction enthalpies moved by a mean of 0.1 kJ/mol (0.04%). That leaves out 1 whose repeat hadn't ended.", "products_less_reactants": {"enthalpy_at_298_K_kJ_per_mol": {"ωB97M-V": -34.9, "PBE0-D3(BJ)": -34.3, "r²SCAN-D4": -20.0, "ωB97M(2)": -33.1, "CCSD(T)": -27.0}, "agreement": "The 5 values agree on its sign. They span 15 kJ/mol, or 43% of ωB97M-V's.", "its_parts_kJ_per_mol": {"ωB97M-V electronic energy": -47.3, "spin–orbit shift": 0.0, "PBE0-D3(BJ) zero-point energy": 8.7, "heating to 298 K": 3.7}, "PBE0-D3(BJ)_entropy_at_298_K_J_per_mol_K": 94, "ωB97M-V_Gibbs_energy_at_1_bar_kJ_per_mol": {"298 K": -63, "500 K": -82, "700 K": -100}, "D3(BJ)_dispersion's_part_of_PBE0's_value_kJ_per_mol": 3.5}, "barrier": {"path": "One step, in the reactant's spin, in which a hydrogen moves from the centre to the ligand, which leaves. No other mechanism was searched, and one may be faster.", "no_result": "In 48 tries the learned potential OrbMol-v2 found no saddle point that joins these reactants and products. That doesn't show that there is none."}, "species": [{"species": "ZnHMe", "name": "hydrido(methyl)zinc", "formula": "CH4Zn", "spin": "singlet", "starts_relaxed": {"by the learned potential": 24, "by DFT, until clearly higher": 3}, "in_PBE0-D3(BJ)": {"bonds_to_the_centre": [{"ligand": "H", "count": 1, "distances_Å": {"Zn–H": 1.526}, "bond_order": 0.55, "relaxed_force_constant_N_per_m": 220, "ligand's_intrinsic_charge_e": -0.51}, {"ligand": "Me", "count": 1, "distances_Å": {"Zn–C": 1.926}, "bond_order": 0.51, "relaxed_force_constant_N_per_m": 231, "ligand's_intrinsic_charge_e": -0.58}], "angles_degrees": {"C–Zn–H": [180]}, "centre's_charge_e": {"intrinsic": 1.1, "Bader": 0.77}, "dipole_moment_D": 0.49, "highest_filled_level_eV": -7.56, "orbital_gap_eV": 7.21, "zero_point_energy_kJ_per_mol": 108.8, "entropy_at_298_K_J_per_mol_K": 253, "strongest_harmonic_infrared_bands_[cm⁻¹,km/mol]": [[438, 75], [574, 15], [706, 131], [1940, 223], [3123, 22]], "atoms_Å": "Zn 0.000 0.000 0.000; H -0.489 -0.570 1.329; C 0.618 0.719 -1.676; H -0.087 0.501 -2.482; H 1.585 0.294 -1.955; H 0.734 1.804 -1.620"}}, {"species": "Zn", "name": "zinc atom", "formula": "Zn", "spin": "singlet", "spins_tried": ["singlet", "triplet"], "in_PBE0-D3(BJ)": {"dipole_moment_D": 0.0, "highest_filled_level_eV": -6.69, "orbital_gap_eV": 6.14, "zero_point_energy_kJ_per_mol": 0.0, "entropy_at_298_K_J_per_mol_K": 161, "atoms_Å": "Zn 0.000 0.000 0.000"}}, {"species": "CH4", "name": "methane", "formula": "CH4", "smiles": "C", "spin": "singlet"}], "run_times": ["search over shapes, conformers and spins, with the learned potential OrbMol-v2, 2 runs (5 to 6 atoms): 17 to 21 s each on 4 vCPUs (AMD EPYC, Intel Xeon).", "PBE0-D3(BJ) relaxations and vibrations, in the DFT code, 3 runs (1 to 6 atoms): 7 to 71 s each on 4 vCPUs (AMD EPYC).", "single points in four functionals, with PBE0's charges and bond orders, in the DFT code, 3 runs (1 to 6 atoms): 11 to 38 s each on 4 vCPUs (AMD EPYC).", "CCSD(T) in a triple-zeta basis, and MP2 in a quadruple-zeta one, in the DFT code (6 atoms): 12 s on 8 vCPUs (AMD EPYC).", "CCSD(T) in a triple-zeta basis, and MP2 in a quadruple-zeta one, in the DFT code, 2 runs (1 to 5 atoms): 3 to 5 s each on 4 vCPUs (AMD EPYC).", "search for the saddle point, with the learned potential OrbMol-v2 (6 atoms): 88 s on 4 vCPUs (Intel Xeon)."]}